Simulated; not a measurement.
{"series": "CH4* → CH3* + H* on CsCl-type RuSi(110)", "what_changes": "the layer that covers the face", "about": "These values are gathered from the members' own records, and the series may have further members that aren't given here. A pair of members is compared in the methods that have both. The methods disagree on it if two put it in opposite orders, each by more than any stated margin, and it's otherwise too close to tell if one is within that margin. Signs are counted likewise. A percentage is null where the mean size is within the margin. Agreement between methods doesn't show that they're right.", "quantities": [{"quantity": "the top above the free molecule, in eV", "methods_and_checks": ["Plane-wave PAW DFT. rev-vdW-DF2 made the structures and vibrations, from starts that learned potentials proposed, and r²SCAN+rVV10, optB88-vdW and RPBE are single points on those structures. optB88-vdW is close kin to rev-vdW-DF2, so their agreement shows little. RPBE has no dispersion, so it binds large fragments too weakly, to the slab and to each other. A star marks what is adsorbed. Energies are electronic, with no zero-point energy unless they say so. PET-MAD ran with D3 dispersion. A covered cell keeps its whole layer, and no barrier to getting through that is counted. Against 15 barriers of small molecules on Ru, Rh, Ir and NiAl, derived from measurements (three are those of functionals that match molecular beams, one of them RPBE), the mean absolute error was 0.41 eV (46% of the mean size) in rev-vdW-DF2, 0.50 (55%) in r²SCAN+rVV10, 0.35 (39%) in optB88-vdW and 0.16 (18%) in RPBE. On average rev-vdW-DF2 put the 7 from the gas 0.56 eV (77%) too low, the 5 splittings on the surface 0.29 eV (31%) too low and the 3 recombinations 0.28 eV (22%) too high. In rev-vdW-DF2, 29 differences between them of over 0.2 eV (0.87 on average) were 58% off, and 86% had the right sign. So rev-vdW-DF2 missed our pass mark (0.2 eV and 25%, with differences under 50% off and 85% right in sign). RPBE met it. Trends between faces are barely tested. No measured case had a halogen, a precursor or a large ligand, or was on Mo or a silicide. That check is of clean faces. Among spectators only two values were checked, water's binding among O on Ru and CO's barrier to burning among O on Rh (with 0.44 of a layer, against the measured 0.5), and the mean absolute error was 0.18 eV (20% of the mean size) in rev-vdW-DF2, 0.33 (37%) in r²SCAN+rVV10, 0.18 (21%) in optB88-vdW and 0.27 (30%) in RPBE. These are too few for a pass."], "members": [{"member": "none", "rev-vdW-DF2": 0.88, "r²SCAN+rVV10": 0.86, "optB88-vdW": 0.95, "RPBE": 1.39}, {"member": "CH3*, 8 in the cell, or 8.2 a nm²", "note": "Its own record lists doubts. ", "rev-vdW-DF2": 1.85, "r²SCAN+rVV10": 1.76, "optB88-vdW": 1.84, "RPBE": 2.74}], "agreement": {"margin": 0.05, "all methods but RPBE": {"on_each_member's_sign": {"agree": 2, "disagree": 0}, "on_each_pair's_order": {"agree": 1, "disagree": 0}}, "all methods": {"on_each_member's_sign": {"agree": 2, "disagree": 0}, "on_each_pair's_order": {"agree": 1, "disagree": 0}}, "r²SCAN+rVV10 against rev-vdW-DF2": {"on_each_member's_sign": {"agree": 2, "disagree": 0}, "on_each_pair's_order": {"agree": 1, "disagree": 0}, "mean_difference": -0.055, "mean_absolute_difference_as_percent_of_the_mean_size": 4.0, "mean_absolute_difference_in_changes_between_members_as_percent_of_their_mean_size": 7.2}, "optB88-vdW against rev-vdW-DF2": {"on_each_member's_sign": {"agree": 2, "disagree": 0}, "on_each_pair's_order": {"agree": 1, "disagree": 0}, "mean_difference": 0.03, "mean_absolute_difference_as_percent_of_the_mean_size": 2.9, "mean_absolute_difference_in_changes_between_members_as_percent_of_their_mean_size": 8.2}, "RPBE against rev-vdW-DF2": {"on_each_member's_sign": {"agree": 2, "disagree": 0}, "on_each_pair's_order": {"agree": 1, "disagree": 0}, "mean_difference": 0.7, "mean_absolute_difference_as_percent_of_the_mean_size": 51.3, "mean_absolute_difference_in_changes_between_members_as_percent_of_their_mean_size": 39.2}}}]}